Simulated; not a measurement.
{"formula": "BiSb7Te12", "space_group": "C2/m", "property": "point defect", "of": {"defect": "Te on Sb's site", "site": ["Sb", "4i", 0.3949, 0, 0.1879]}, "method": {"name": "HSE06 supercell at one k-point, with the atoms held where r²SCAN+rVV10 left them after a search in PBEsol, and corrected for its size", "program": "VASP 6.6.1, with our DFT code for the band gap and the permittivities, our DFT code for the step to the valence-band top, and pydefect 0.10.1 for the correction", "known_error": "This sort of defect wasn't checked systematically, but donors' levels deeper than 0.1 eV were 0.3 eV from measured ones on average, and anion vacancies' 0.5 eV. Any check of this hybrid's levels against measurement, here or in the notes, used r²SCAN's step from the supercell's highest filled level to the valence-band top. None was repeated with the hybrid's own step, which is used here. That step is calculated in our DFT code, and is taken to be the same in VASP."}, "notes": ["Only the nearest neighbours are listed, so longer bonds may be left out.", "The remaining notes are on the crystal's structure and ground state.", "The ground state's band edges weren't searched for again with spin–orbit coupling, so its gap with that may be too wide. The ground state's two gaps alone don't show whether spin–orbit coupling has inverted the bands.", "Without spin–orbit coupling, the gap in r²SCAN+rVV10 of a compound of Pb, Bi or Po can be far wider than the real one, as it is in PbTe and Bi₂Te₃.", "With spin–orbit coupling a gap in r²SCAN+rVV10 is usually too narrow, unless the bands are inverted, so it needn't be nearer the real one than the gap without."], "structure": {"cell": {"a": 14.898, "b": 17.192, "c": 11.474, "beta": 115.62}, "sites": [["Bi", "4i", 0.1035, 0, 0.8066], ["Sb", "4i", 0.3949, 0, 0.1879], ["Sb", "8j", 0.1004, 0.2498, 0.8055], ["Sb", "8j", 0.146, 0.375, 0.1919], ["Sb", "8j", 0.1477, 0.1257, 0.1908], ["Te", "2a", 0, 0, 0], ["Te", "2b", 0, 0.5, 0], ["Te", "4g", 0, 0.2499, 0], ["Te", "4i", 0.2198, 0, 0.6411], ["Te", "4i", 0.2852, 0, 0.3531], ["Te", "8j", 0.0341, 0.3754, 0.3547], ["Te", "8j", 0.0393, 0.1284, 0.3591], ["Te", "8j", 0.215, 0.2503, 0.6455], ["Te", "8j", 0.2491, 0.3741, -0.0004]], "relaxed_in": "r²SCAN+rVV10", "starting_structure": "an ordered model of a disordered alloy, made by putting other elements into a structure from the Materials Project or the Crystallography Open Database and relaxing it with the learned potential PET-OMat"}, "values": {"host_band_gap_eV": 0.48, "stable_charges": [1, -1], "further_charges_may_be_stable": true, "transition_levels": [{"charges": "+1/-1", "above_valence_band_eV": 0.22, "below_conduction_band_eV": 0.26}]}, "ground_state": {"method": "r²SCAN+rVV10", "program": "our DFT code", "energy_above_hull_meV_per_atom": 0, "magnetic_order": "none"}, "notes_on_the_results": {"notes": ["Charges from +1 to −1 were calculated, in a supercell of 80 atoms whose images lie 13.7 Å apart. There, at one mean-value k-point, away from Γ, VASP relaxed 13 defect structures with PBEsol, and then, with r²SCAN+rVV10, the best at each charge that the defect held. A relaxation stops, often at its first step in the second functional, once it is predicted to gain under 4 meV more in the first or 8 meV in the second, and that gain is counted. One that runs out of steps may have up to 50 meV left. The size correction (after Kumagai and Oba) uses a static permittivity of 24 to over 200 by axis, from our DFT code's perturbation theory with r²SCAN. That functional gives this crystal a direct gap of only 0.34 eV, so the permittivity is a rough one, from a coarse k-mesh that avoids the points of high symmetry. Of three sites it is on the one that is lowest at a charge of +1, by 0.01 and 0.02 eV in PBEsol. Its other charges were started only there, and on another site its levels may differ. Of the four sites that Sb has, only three were calculated.", "VASP then ran HSE06 on three of the defect's structures and on the perfect cell, with the atoms held. Those are the states that were stable in r²SCAN or might become so, and the hybrid hasn't tested any other charge. The valence-band top is the perfect cell's highest level, moved by HSE06's own step from its k-point to the true top, and the gap of 0.5 eV is HSE06's by our DFT code. These values leave out spin–orbit coupling, which narrows the ground state's gap by 0.14 eV. The step from the perfect cell's highest filled level to the valence-band top is 0.26 eV, by two HSE06 runs in our DFT code on r²SCAN+rVV10's structures: the perfect supercell at its one k-point, and the crystal's own cell on a k-mesh. Having only one k-point shifts that level, usually downwards through the exact exchange, and counting the step from it cancels that error.", "As the Fermi level rises through the gap, the defect's charge goes from +1 to −1. (+1/−1) lies 0.22 eV above the valence-band top and 0.26 eV below the conduction-band bottom. It takes more than one electron at once, but there the charge 0 lies 0.06 eV higher, so near that a negative U isn't shown.", "Counting from the valence-band top, the study from r²SCAN+rVV10's energies, in the same gap, has (+1/−1) at 0.28 eV.", "At a charge of +1, it has 6 Te at 3.02 to 3.16 Å, where Sb had 6 Te at 2.99 to 3.17 Å. At a charge of −1, it has 6 Te at 2.91 to 3.54 Å, where Sb had 6 Te at 2.99 to 3.17 Å."]}, "run_times": {"this_property": ["Our DFT code, r²SCAN single point (40 atoms, 8 k-points): 31 s on 4 vCPUs (Intel Xeon).", "Our DFT code, r²SCAN single point (40 atoms, 36 k-points): 30 s on 16 vCPUs (AMD EPYC).", "Our DFT code, r²SCAN single point with band energies, 4 runs (40 atoms, 3×3×3 k-mesh): from 37 s (bands at 30 k-points) to 77 s (bands at 59 k-points) on 16 vCPUs (AMD EPYC), summing to 3.2 min.", "Our DFT code, r²SCAN single point with band energies (40 atoms, 18 k-points, bands at 4 k-points): 75 s on 4 vCPUs (Intel Xeon 6975P-C).", "Our DFT code, HSE06 single point with band energies (40 atoms, 4 k-points, bands at 5 k-points): 10 min on 32 vCPUs (AMD EPYC).", "Our DFT code, r²SCAN DFPT permittivity and Born charges with their ground state (40 atoms, 9 k-points): 3.4 min on one H100 GPU.", "Our DFT code, r²SCAN DFPT Γ-point phonons with their ground state (40 atoms, 9 k-points): 11 s on one H100 GPU.", "pydefect, finite-size charge corrections, 14 runs: 2 to 4 s each on 4 vCPUs (AMD EPYC), summing to 44 s.", "Our DFT code, HSE06 single point of the perfect supercell for the step to the valence-band top (80 atoms, 1 k-point): 28 s on 16 vCPUs (Intel Xeon).", "Our DFT code, HSE06 single point with band edges for the step to the valence-band top (40 atoms, 27 k-points): 86 s on 16 vCPUs (Intel Xeon).", "Its runs, timed or not, include those on the perfect crystal, and the semilocal search for the defect's structures."]}}